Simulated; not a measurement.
{"formula": "La4YSb5", "space_group": "I4/m", "property": "electric field gradients and quadrupole couplings", "method": {"name": "r²SCAN+rVV10", "program": "dft", "known_error": "In our tests on 74 crystals, 83 quadrupole couplings of various elements lay typically 10% from the measured ones, and within 25% four times in five, though small ones can be far off."}, "notes": ["The gradients are for atoms at rest. Vzz is the tensor's principal value of largest size. A coupling is the size of eQVzz/h, for the isotope's tabulated quadrupole moment Q (Stone, IAEA, INDC(NDS)-0833, 2021). A site's number counts its element's sites in the structure's order.", "Spin–orbit coupling is left out, which can move the gradients at and beside Sb. In our tests it moved some heavy elements' by next to nothing, and Bi's in Bi₂Se₃ by over half."], "caution": "Some of these results are doubtful; see the notes after them.", "values": {"sites": {"La": {"Vzz_1e21_V_per_m2": 1.32, "asymmetry": 0.04, "isotope": "139La", "quadrupole_coupling_size_MHz": 6.59, "highest_NQR_line_MHz": 1.41}, "Y": {"Vzz_1e21_V_per_m2": 2.19, "asymmetry": 0.0}, "Sb1": {"Vzz_1e21_V_per_m2": 6.76, "asymmetry": 0.0, "Vzz_axis": "along c (towards a neighbouring Y)", "isotope": "121Sb", "quadrupole_coupling_size_MHz": 88.7, "highest_NQR_line_MHz": 26.6}, "Sb2": {"Vzz_1e21_V_per_m2": 2.19, "asymmetry": 0.22, "Vzz_axis": "at right angles to c (along its bonds to La and Y)", "isotope": "121Sb", "quadrupole_coupling_size_MHz": 28.8, "highest_NQR_line_MHz": 8.55}}}, "structure": {"cell": {"a": 10.216, "c": 6.473}, "sites": [["La", "8h", 0.2001, 0.4025, 0], ["Y", "2a", 0, 0, 0], ["Sb", "2b", 0, 0, 0.5], ["Sb", "8h", 0.0981, 0.707, 0]], "relaxed_in": "r²SCAN+rVV10", "starting_structure": "a calculated one from the Alexandria database"}, "ground_state": {"method": "r²SCAN+rVV10", "program": "dft", "energy_above_hull_meV_per_atom": 13, "magnetic_order": "none"}, "notes_on_the_results": {"notes": ["By Löwdin's projections, Sb1's p orbital along the axis of Vzz holds 1.33 electrons, and the two across it 1.31 each on average; Sb2's p orbital along the axis of Vzz holds 1.32 electrons, and the two across it 1.31 each on average. These counts move charge from anions to cations, so they compare only between sites with like neighbours, and to about 0.03 electron. In our tests an imbalance of under 0.2 electron followed the gradient poorly.", "At La and Y, a coarser mesh of k-points may change the gradient by up to a quarter, or by 0.04 × 10²¹ V/m² where it is small.", "The remaining notes are on the crystal's structure and ground state.", "Spin–orbit coupling takes the ground state's density of states at the Fermi level from 0.09 to 0.11 per eV per atom."]}, "run_times": {"this_property": ["r²SCAN+rVV10 single point with electric field gradients, 2 runs (10 atoms): 17 s (640 k-points) and 25 s (1,215 k-points) on 16 vCPUs (AMD EPYC).", "r²SCAN+rVV10 single point (10 atoms, 256 k-points): 16 s on 16 vCPUs (AMD EPYC).", "Together these used 15 vCPU-minutes."]}}